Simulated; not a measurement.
{"formula": "Ag3In", "space_group": "Pm-3m", "property": "core-level shift in X-ray photoemission", "of": {"line": "In 3d", "reference": "indium, in space group 139"}, "method": {"name": "r²SCAN without spin–orbit coupling, with a core electron lifted to the Fermi level on one atom in a supercell of 32 atoms, and the valence electrons relaxed (ΔSCF). Our own script subtracts the reference crystal's result", "program": "VASP 6.6.1", "known_error": "In our tests on 43 lines of metals it missed the measured shifts by 0.3 eV on average, and Pd's and Pt's in intermetallics were about 0.6 too high."}, "notes": ["A positive shift is a higher binding energy than the reference's. The initial-state part is from the level's depth in the ground state, and the screening part is positive where the hole is screened less well than in the reference. Satellites, vibrations and surfaces are left out.", "The level's depth is from the crystal's own cell, and the screening part from two runs of the supercell with the same settings, with the hole and without. There the hole's atom is a species of its own, and the others may have softer PAW files.", "The reference was calculated at its measured structure.", "The remaining notes are on the crystal's structure and ground state.", "A real form can lie above another if it is made at high pressure or temperature. DFT can also misrank two forms, as r²SCAN puts rutile above anatase, and hcp Co above bcc."], "caution": "The crystal's structure or ground state is in some doubt; see the notes after the results.", "values": {"binding_energy_from_the_fermi_level_eV": 444.05, "binding_energy_shift_eV": 0.15, "initial_state_part_eV": 0.18, "screening_part_eV": -0.03, "counted_from": "the Fermi level", "reference_counted_from": "the Fermi level"}, "structure": {"cell": {"a": 4.186}, "sites": [["Ag", "3c", 0, 0.5, 0.5], ["In", "1a", 0, 0, 0]], "relaxed_in": "r²SCAN", "starting_structure": "a measured one from the Crystallography Open Database"}, "ground_state": {"method": "r²SCAN", "program": "our DFT code", "energy_above_hull_meV_per_atom": 13, "magnetic_order": "none"}, "notes_on_the_results": {"notes": ["The remaining notes are on the crystal's structure and ground state.", "The crystal lies 13 meV per atom above another structure of this formula, one built by analogy with a form of Au₃In, in space group Pmmn."]}, "run_times": {"this_property": ["VASP, r²SCAN ground state with its core levels, 2 runs: 39 s (4 atoms, 2,916 k-points) and 42 s (1 atom, 20×20×20 k-mesh) on 16 vCPUs (AMD EPYC).", "VASP, r²SCAN ΔSCF core-level binding energy from a ground state and a core-hole run, 2 runs: 3.8 min (32 atoms, 54 k-points) and 4.8 min (27 atoms, 75 k-points) on 16 vCPUs (AMD EPYC).", "Together these used 2.7 vCPU-hours.", "Its runs, timed or not, include those on its reference."]}}